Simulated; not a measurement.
{"formula": "Re", "space_group": "P6_3/mmc", "property": "sound speeds, the Debye temperature, and rough estimates of the thermal conductivity", "method": {"name": "Christoffel's equation for sound, starting from the crystal as relaxed in PBE+D3", "program": "dft", "run_in": "PBE+D3", "by_quantity": ["Debye temperature, longitudinal speed of sound, transverse speed of sound: PBE+D3, from the elastic constants"], "in_general": "The elastic constants, from strained cells in the ground state's own method, give the speeds and the Debye temperature. Cahill's model gives the conductivity of a glass, and Slack's formula a rough one for the crystal, with no scattering calculated and the anharmonicity guessed from Poisson's ratio. In our test on 51 measured crystals, with r²SCAN's elastic constants, Slack's was typically off by a factor of 2.6, either way. The ground state's own program gives the stresses. Our own scripts fit the elastic constants to them, and apply the published formulas."}, "values": {"longitudinal_sound_speed_of_a_polycrystal_in_km/s": 5.47, "shear_sound_speed_of_a_polycrystal_in_km/s": 2.97, "Debye_mean_of_the_sound_speeds_in_km/s": 3.3, "highest_sound_speed_in_any_direction_in_km/s": 5.79, "lowest_sound_speed_in_any_direction_in_km/s": 2.79, "acoustic_impedance_of_a_polycrystal_in_MRayl": 115.4, "Debye_temperature_from_the_elastic_constants_in_K": 402, "least_lattice_thermal_conductivity_at_300_K_by_Cahill's_model_in_W/(m_K)": 0.94, "lattice_thermal_conductivity_at_300_K_by_Slack's_formula_in_W/(m_K)": null}, "structure": {"cell": {"a": 2.757, "c": 4.455}, "sites": [["Re", "2c", "1/3", "2/3", 0.25]], "relaxed_in": "PBE+D3", "starting_structure": "a measured one from the Crystallography Open Database"}, "notes_on_the_results": {"notes": ["Sound, from the elastic constants by the DFT code's PBE+D3: in a polycrystal 5.47 km/s lengthwise and 2.97 in shear, from a bulk modulus of 385 GPa, a shear modulus of 185 GPa and a density of 21.09 g/cm³. Its acoustic impedance is 115.4 MRayl.", "The three waves' speeds in km/s are 5.54, 2.94 and 2.79 along a; 5.79, 2.79 and 2.79 along c. Over all directions they range from 2.79 to 5.79.", "Debye temperature: 402 K, from a mean speed of 3.30 km/s, which is over the single crystal's directions and weights the slowest waves most.", "Cahill's model gives 0.94 W/(m K) at 300 K for the conductivity that its lattice would have as a glass, which is roughly the least that it could have.", "In PBE+D3 it is a metal, whose electrons carry and scatter heat, so Slack's estimate is left out."]}, "run_times": {"this_calculation": ["PBE+D3 relaxation in a fixed cell for the elastic constants, 2 runs (2 atoms, 16,200 k-points, 1 step): 4 to 10 s each on 4 vCPUs.", "PBE+D3 relaxation in a fixed cell for the elastic constants, 2 runs (2 atoms, 16,200 k-points): 62 s (7 steps) and 2.5 min (9 steps) on 16 vCPUs (Intel Xeon).", "Together these used 57 vCPU-minutes."]}}